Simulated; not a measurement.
{"step": "CCCC* → 2 C2*", "face": "ScSi(010)", "about": "Part of a network of reactions for the thermal atomic layer deposition of ScSi on itself. The slab was cut from the crystal at rev-vdW-DF2's lattice (a = 3.975, b = 9.870, c = 3.658 Å), and is 7.6 Å thick, with its lowest 50% of atoms held and Sc and Si outermost. In rev-vdW-DF2 it had the lowest surface energy of 26 endings of 9 low-index faces that aren't polar, each in its smallest cell, at chemical potentials midway between those of the film's equilibria with its two neighbouring solids. In rev-vdW-DF2's tests of this slab with Cl, CO and an adatom, a finer k-mesh than the energies' moved an energy of adsorption by up to 0.01 eV (0.6%), a wider cell (where the site was the same) by 0.007 eV (0.3%), and more held layers by 0.02 eV (1.1%), where the percentages are of those energies' mean size. Its low work function can bring the program's warning of density in the vacuum, but 7.5 Å more vacuum moved the energies of HN(CH₃)₂, CH₃ and Br by at most 0.001 eV (0.1% of their binding).", "method": "Plane-wave PAW DFT in our DFT code. rev-vdW-DF2 made the structures and vibrations, from starts that learned potentials proposed, and r²SCAN+rVV10, optB88-vdW and RPBE are single points on those structures. optB88-vdW is close kin to rev-vdW-DF2, so their agreement shows little, and RPBE has no dispersion, so it binds large fragments too weakly. A star marks what is adsorbed. Each fragment is alone in its cell on a clean face, where a film that grows is crowded and rough. Energies are electronic, with no zero-point energy unless they say so. The slab is Sc32Si32, with its lowest 32 atoms held, in a cell of 1.16 nm² by 22.5 Å, with a dipole correction. Its k-mesh is 2×2 shifted for structures and 3×3 for energies, which are extrapolated from a Gaussian smearing of 0.2 eV. Each energy had a search for lower electronic states. rev-vdW-DF2's also tested for a magnet, and the other methods have spin only where it found one. Wavenumbers are with the slab held still, so by the reduced mass the stretch of a bond to one of its atoms is too low, by up to about half where that atom is much the lighter. Reactants and products are each at their lowest found, and apart, from runs that aren't among those timed here. Atoms count as bonded within 1.22 times the sum of their covalent radii plus 0.1 Å, and hollows of different stacking aren't told apart.", "search": "The learned potential PET-MAD began 18 scans and 40 guesses with the bonds half made, and refined the lowest, which it also tried at 24 other places. Another learned potential climbed from 32 copies of the lowest tops. DFT tried 1 of the lowest paths, and a lower one may exist. Moves between sites and conformers are taken to be faster than the step. One calculator jumped between all these structures, which is the likely cause of any warning on its trajectory's energy.", "known_errors": ["Against 15 barriers of small molecules on Ru, Rh, Ir and NiAl, derived from measurements (three are those of functionals that match molecular beams, one of them RPBE), the mean absolute error was 0.41 eV (46% of the mean size) in rev-vdW-DF2, 0.50 (55%) in r²SCAN+rVV10, 0.35 (39%) in optB88-vdW and 0.16 (18%) in RPBE. On average rev-vdW-DF2 put the 7 from the gas 0.56 eV (77%) too low, the 5 splittings on the surface 0.29 eV (31%) too low and the 3 recombinations 0.28 eV (22%) too high. In rev-vdW-DF2, 29 differences between them of over 0.2 eV (0.87 on average) were 58% off, and 86% had the right sign. So rev-vdW-DF2 missed our pass mark (0.2 eV and 25%, with differences under 50% off and 85% right in sign). RPBE met it. Trends between faces are barely tested. No measured case had a halogen, a precursor or a large ligand, or was on Mo or a silicide.", "No measured case had B, Si, P, a bare cluster or a C–C scission, and the error in an energy of formation grows with each atom.", "A random 162 steps were searched again on PET-MAD alone, about three times as hard and from another seed. In rev-vdW-DF2 its top was over 0.1 eV lower (about 14% of a typical barrier) in 24, and that much higher in 11. Only 10 of the lower ones were converged saddles that lead to the products, and those were at most 0.5 eV lower.", "As a test of the program alone, VASP made r²SCAN+rVV10 single points on the same structures for 1099 steps of smaller fragments without spin. Its barriers differed from our DFT code's by a mean 0.004 eV (0.6% of their mean size), and by at most 0.03."], "outcome": "The top is a saddle that was converged on DFT's forces, with a negative curvature along its mode. DFT relaxations from its two sides gave the structures before and after it. Those could stop at 0.05 eV/Å, so either may be a shelf and no true minimum.", "top_above_the_reactants_eV": {"rev-vdW-DF2": 0.71, "r²SCAN+rVV10": 0.7, "optB88-vdW": 0.87, "RPBE": 1.05, "range": "0.35 eV, 42% of their mean size (0.17 eV without RPBE)"}, "reaction_energy_eV": {"rev-vdW-DF2": -0.38, "r²SCAN+rVV10": -0.47, "optB88-vdW": -0.29, "RPBE": -0.1, "range": "0.37 eV, 119% of their mean size (0.18 eV without RPBE)", "signs": "agree"}, "rates": {"about": "By transition-state theory, at kT/h over the highest in free energy of the top and the two sides, with no tunnelling, diffusion or count of equivalent paths. Where two fragments meet, a constant is per site, and is to be multiplied by both coverages. The adsorbate's atoms vibrate harmonically on a rigid slab, with imaginary modes and those under 50 cm⁻¹ raised to that, which understates the entropy of what is loosely bound.", "°C": [200, 300, 400], "forward": {"rev-vdW-DF2_zero_point_change_to_the_top_eV": -0.08, "rev-vdW-DF2_prefactor_over_the_top_at_300_°C_per_s": "1.2e+12", "log10_rate_constant_per_s": {"rev-vdW-DF2": [5.3, 6.5, 7.3], "r²SCAN+rVV10": [5.4, 6.6, 7.4], "optB88-vdW": [3.6, 5.1, 6.2], "RPBE": [1.7, 3.5, 4.8], "range": [3.7, 3.1, 2.6], "range_without_RPBE": [1.8, 1.5, 1.2]}}, "backward": {"rev-vdW-DF2_zero_point_change_to_the_top_eV": -0.01, "rev-vdW-DF2_prefactor_over_the_top_at_300_°C_per_s": "2.2e+12", "log10_rate_constant_per_s": {"rev-vdW-DF2": [0.8, 2.8, 4.2], "r²SCAN+rVV10": [0.0, 2.1, 3.6], "optB88-vdW": [0.1, 2.2, 3.7], "RPBE": [0.2, 2.4, 3.8], "range": [0.8, 0.7, 0.6], "range_without_RPBE": [0.8, 0.7, 0.6]}}}, "in_rev-vdW-DF2": {"apart": {"CCCC*": "C to 2 Sc (×2); C to 1 Sc (×2)", "C2*": "C to 2 Sc and 1 Si (×2)"}, "along_the_path": {"before": {"eV_against_the_top_on_the_structures_mesh": -0.72, "parting_C2–C3_Å": 1.31, "bonded": "C to 2 Sc and 1 Si (×2); C to 2 Sc (×2)"}, "top": {"eV_against_the_top_on_the_structures_mesh": 0.0, "parting_C2–C3_Å": 1.92, "bonded": "C to 2 Sc and 1 Si (×4)"}, "after": {"eV_against_the_top_on_the_structures_mesh": -0.77, "parting_C2–C3_Å": 3.33, "bonded": "C to 2 Sc and 1 Si (×4)"}}, "at_the_top": {"bonds_to_the_slab_Å": {"C1–Si(s)": [1.97], "C1–Sc(s)": [2.22, 2.4], "C2–Si(s)": [2.08], "C2–Sc(s)": [2.22, 2.52], "C3–Si(s)": [2.08], "C3–Sc(s)": [2.21, 2.52], "C4–Si(s)": [1.97], "C4–Sc(s)": [2.22, 2.4]}, "own_bonds_Å": {"C1–C2": 1.36, "C2–C3": 1.92, "C3–C4": 1.36}, "bader_charge_e": -3.73, "bader_charges_e": {"C1": -1.11, "C2": -0.75, "C3": -0.75, "C4": -1.11}, "work_function_eV": {"clean": 2.93, "with_it": 3.47}, "d_band_centre_of_the_bonded_atoms_when_clean_eV": 1.38, "largest_move_of_a_slab_atom_Å": 0.32, "wavenumbers_cm-1": "404i 225 323 374 386 405 430 491 508 549 1249 1315", "structure_Å": "C1 0.00 0.00 1.10; C2 0.00 1.36 1.14; C3 1.60 2.41 1.14; C4 1.60 3.77 1.09; Si(s) -0.49 0.57 -0.73; Sc(s) 2.14 0.51 0.13; Sc(s) -0.19 -1.99 0.12; Sc(s) -0.54 3.26 0.13; Si(s) 2.09 3.20 -0.73; Sc(s) 1.78 5.76 0.12"}}, "run_times": ["a search for a fragment's poses with the learned potential PET-MAD (68 atoms): 277 s on 16 vCPUs (Intel Xeon).", "a search for a step's saddles with the learned potential PET-MAD (68 atoms): 346 s on 16 vCPUs (Intel Xeon).", "rev-vdW-DF2 search for a saddle and its ends in our DFT code, with the learned potential PET-MAD choosing the steps (68 atoms): 312 s on 16 vCPUs (AMD EPYC).", "rev-vdW-DF2 relaxation of a slab in our DFT code (64 atoms): 66 s on 16 vCPUs (Intel Xeon).", "rev-vdW-DF2 single point on a slab in our DFT code, with a search for lower electronic states, 3 runs (64 to 68 atoms): 38 to 219 s each on 16 vCPUs (AMD EPYC, Intel Xeon).", "r²SCAN+rVV10 single point on a slab in our DFT code, with a search for lower electronic states, 2 runs (64 to 68 atoms): 131 to 267 s each on 16 vCPUs (AMD EPYC, Intel Xeon).", "optB88-vdW single point on a slab in our DFT code, with a search for lower electronic states, 2 runs (64 to 68 atoms): 47 to 65 s each on 16 vCPUs (AMD EPYC, Intel Xeon).", "RPBE single point on a slab in our DFT code, with a search for lower electronic states, 2 runs (64 to 68 atoms): 31 to 60 s each on 16 vCPUs (AMD EPYC, Intel Xeon).", "searches for saddles and their ends with a learned potential, and not DFT (68 atoms): 17 s on one shared H100.", "rev-vdW-DF2 force constants of an adsorbate by finite differences in our DFT code (68 atoms): 474 s on 16 vCPUs (Intel Xeon)."]}